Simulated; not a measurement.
{"material": "amorphous Hf₆₄Al₃₆ oxide", "family": "amorphous high-κ oxides", "design": {"base": "Al", "second": "Hf", "second_percent": 64, "third": null, "third_percent": 0, "fourth": null, "fourth_percent": 0, "nitrogen": 0}, "nominal_atomic_percent": {"Al": 12.77, "Hf": 22.7, "O": 64.54}, "method": "One cell of this glass, which learned potentials quenched from the melt and DFT then relaxed. One cell's values scatter about the glass's. Springs kept the hot anions from pairing. So fast a quench leaves more disorder than a real glass has, and the composition may really crystallise or unmix. VASP then calculated the cells in r²SCAN+rVV10 at one k-point, without spin. A cell counts as relaxed if no force is over 0.15 eV/Å. A learned potential proposes how the ions follow a strain or a field, and directions in which it slides are pinned. That can leave one cell's modulus a fifth too high. The moduli are Voigt's averages, an upper bound. Neighbours are counted within 1.32 times the cation's usual distance to its three nearest anions, and their means are over the cations. The mean bond length averages each kind of bond's median. The formation energy is from the elements' crystals and molecules, whose runs had their own cutoff and k-meshes, with no correction. The electrons' responses are plain r²SCAN's. The spectrum is of independent electrons on a finer mesh, with the empty bands raised by HSE06's shift. Tauc's line is fitted where α is 30,000 to 200,000 per cm, and no gap is given where it ends well below the cells' lowest transitions. The index is at 633 nm, from ε∞ in a finite field, with that spectrum's dispersion.", "check_against_measurements": {"summary": "Against measurements on dense films and bulk glasses of oxides and oxynitrides, this method's mean error, and its root-mean-square error in a change, were: density 1% low and 5% (45 cases); Young's modulus 18% low and 21% (29 cases); index 1% high and 3% (34 cases); dielectric constant κ 3% low and 37% (76 cases); Tauc gap 13% low and 23% (31 cases, and 1 with no value). Over amorphous materials of all sorts, they were 1% high and 2% for 50 bond lengths, and 1% high and 13% for 53 coordination numbers. No formation energy or thermal conductivity was compared.", "properties": {"density": {"bar": "met", "least_change_taken_as_resolved": "12%"}, "Young's modulus": {"bar": "missed, with an error in a change of 21% (23% among films), against a bar of 11% and 64% for predicting no change", "least_change_taken_as_resolved": "26%"}, "refractive index": {"bar": "missed, with an error in a change of 4.1% among films, against a bar of 3.5% and 19% for predicting no change", "least_change_taken_as_resolved": "7%"}, "dielectric constant κ": {"bar": "missed, with an error in a change of 37% (45% among films), against a bar of 15% and 90% for predicting no change", "least_change_taken_as_resolved": "57%"}, "Tauc gap": {"bar": "missed, with an error in a change of 23%, against a bar of 9% and 39% for predicting no change", "least_change_taken_as_resolved": "26%"}, "mean bond length": {"bar": "missed, with an error in a change of 2.7% among films, against a bar of 2% and 22% for predicting no change", "least_change_taken_as_resolved": "4%"}, "mean coordination number": {"bar": "missed, with an error in a change of 13% (15% among films), against a bar of 10% and 69% for predicting no change", "least_change_taken_as_resolved": "17%"}}}, "atoms_in_the_cell": {"Al": 12, "Hf": 22, "O": 62}, "density_g_per_cm3": 7.571, "youngs_modulus_gpa": 152.197, "mean_coordination": 5.706, "mean_bond_length_angstrom": 2.022, "formation_energy_ev_per_atom": -3.546, "static_dielectric_constant": 15.431, "refractive_index": 1.962, "tauc_gap_ev": 5.546, "bulk_modulus_gpa": 146.26, "shear_modulus_gpa": 57.365, "electronic_dielectric_constant": 3.751, "hse06_gap_between_levels_at_gamma_ev": 5.296, "failures": [], "structure_from_the_learned_potential": {"cubic_cell_side_angstrom": 10.496, "positions_angstrom": {"Al": [[6.293, 2.745, 6.796], [4.815, 9.003, 6.395], [1.187, 1.027, 3.813], [8.31, 5.831, 3.488], [6.06, 0.893, 4.574], [9.439, 9.487, 1.239], [7.795, 5.123, 7.636], [8.663, 1.719, 2.81], [7.072, 0.787, 8.471], [0.384, 3.526, 2.951], [7.674, 6.018, 0.072], [10.101, 3.034, 7.987]], "Hf": [[9.316, 1.165, 5.731], [6.145, 4.327, 2.116], [9.905, 9.647, 8.83], [1.827, 8.817, 1.381], [2.953, 8.495, 8.685], [3.707, 1.699, 2.206], [6.473, 0.381, 1.131], [4.88, 7.458, 1.508], [1.118, 1.709, 0.456], [5.57, 5.993, 5.329], [2.856, 6.955, 4.142], [0.261, 6.36, 9.184], [6.695, 8.368, 9.084], [0.045, 8.496, 3.97], [2.749, 4.89, 7.726], [8.529, 7.888, 6.327], [3.42, 3.119, 4.968], [2.706, 5.001, 0.965], [8.58, 3.18, 0.022], [0.033, 4.904, 5.52], [1.959, 0.776, 7.221], [4.109, 2.363, 9.435]], "O": [[7.956, 1.399, 9.913], [9.448, 9.483, 5.446], [6.952, 4.37, 0.103], [1.534, 3.891, 4.539], [8.809, 7.33, 4.28], [6.126, 10.211, 9.667], [0.949, 6.74, 4.926], [2.784, 6.967, 1.983], [2.998, 1.308, 4.186], [1.169, 4.794, 2.04], [7.669, 1.613, 6.947], [4.296, 3.542, 3.064], [7.777, 1.29, 4.344], [1.579, 2.17, 2.445], [9.413, 5.576, 10.371], [4.855, 6.593, 3.461], [7.971, 9.579, 7.84], [8.882, 5.81, 6.398], [5.426, 0.897, 2.928], [2.376, 1.366, 9.201], [2.427, 6.864, 7.777], [2.882, 2.985, 0.593], [1.319, 9.605, 8.196], [0.373, 10.235, 2.902], [7.365, 2.661, 1.943], [2.122, 8.683, 3.59], [10.081, 2.006, 3.921], [1.111, 7.941, 10.09], [7.574, 5.92, 1.917], [6.291, 7.188, 0.113], [2.733, 2.772, 6.918], [9.867, 3.09, 6.224], [4.976, 8.252, 8.067], [3.745, 5.082, 5.789], [9.842, 2.599, 1.562], [1.919, 5.315, 9.708], [4.046, 7.672, 5.537], [4.15, 4.232, 8.888], [10.304, 8.098, 1.983], [7.604, 6.51, 8.678], [0.086, 2.896, 9.689], [6.816, 4.981, 4.068], [9.594, 4.655, 3.73], [0.156, 10.38, 0.205], [5.328, 2.352, 5.395], [10.222, 1.083, 7.799], [0.656, 4.735, 7.605], [6.386, 4.519, 6.781], [8.544, 3.778, 8.462], [6.614, 7.42, 6.184], [5.622, 1.895, 8.206], [0.916, 0.625, 5.53], [3.596, 8.397, 0.124], [9.92, 7.793, 7.888], [5.887, 10.041, 5.596], [8.614, 8.828, 10.286], [5.796, 9.156, 1.79], [5.092, 1.834, 0.606], [8.337, 0.141, 1.967], [3.478, 9.983, 7.123], [4.718, 5.351, 1.114], [2.639, 0.19, 1.273]]}}, "structure_relaxed_by_dft": {"cubic_cell_side_angstrom": 10.477, "positions_angstrom": {"Al": [[6.292, 2.742, 6.781], [4.812, 8.976, 6.384], [1.203, 1.006, 3.803], [8.282, 5.805, 3.485], [6.055, 0.888, 4.557], [9.422, 9.467, 1.245], [7.768, 5.118, 7.623], [8.661, 1.724, 2.802], [7.063, 0.788, 8.456], [0.396, 3.514, 2.962], [7.654, 6.01, 0.073], [10.072, 3.018, 7.966]], "Hf": [[9.301, 1.151, 5.71], [6.123, 4.309, 2.099], [9.892, 9.626, 8.818], [1.808, 8.809, 1.39], [2.942, 8.486, 8.672], [3.704, 1.7, 2.196], [6.487, 0.413, 1.113], [4.877, 7.466, 1.509], [1.123, 1.703, 0.458], [5.547, 5.991, 5.323], [2.846, 6.919, 4.13], [0.247, 6.345, 9.16], [6.676, 8.355, 9.068], [0.045, 8.467, 3.968], [2.73, 4.882, 7.721], [8.502, 7.881, 6.316], [3.416, 3.114, 4.962], [2.712, 4.999, 0.967], [8.578, 3.198, 0.023], [0.013, 4.896, 5.511], [1.955, 0.772, 7.209], [4.101, 2.374, 9.411]], "O": [[7.951, 1.395, 9.899], [9.421, 9.472, 5.424], [6.925, 4.366, 0.094], [1.524, 3.869, 4.549], [8.786, 7.305, 4.272], [6.105, 10.204, 9.642], [0.933, 6.721, 4.911], [2.776, 6.956, 1.976], [3.002, 1.302, 4.182], [1.193, 4.794, 2.077], [7.664, 1.605, 6.933], [4.268, 3.553, 3.063], [7.766, 1.306, 4.329], [1.59, 2.164, 2.445], [9.389, 5.523, 10.353], [4.847, 6.595, 3.451], [7.959, 9.562, 7.829], [8.846, 5.793, 6.378], [5.43, 0.907, 2.913], [2.375, 1.353, 9.194], [2.397, 6.854, 7.765], [2.877, 2.981, 0.59], [1.317, 9.588, 8.175], [0.403, 10.196, 2.867], [7.37, 2.652, 1.923], [2.118, 8.658, 3.591], [10.079, 1.98, 3.909], [1.081, 7.932, 10.062], [7.554, 5.904, 1.911], [6.284, 7.181, 0.114], [2.741, 2.767, 6.93], [9.859, 3.073, 6.205], [4.947, 8.234, 8.063], [3.716, 5.081, 5.769], [9.842, 2.599, 1.561], [1.898, 5.299, 9.695], [4.032, 7.655, 5.527], [4.141, 4.247, 8.886], [10.277, 8.067, 1.982], [7.614, 6.505, 8.667], [0.084, 2.881, 9.662], [6.783, 4.966, 4.056], [9.557, 4.616, 3.724], [0.164, 10.351, 0.211], [5.324, 2.344, 5.382], [10.207, 1.074, 7.783], [0.638, 4.727, 7.592], [6.357, 4.516, 6.769], [8.512, 3.762, 8.434], [6.585, 7.411, 6.208], [5.619, 1.904, 8.192], [0.923, 0.601, 5.513], [3.577, 8.394, 0.131], [9.907, 7.78, 7.858], [5.885, 10.017, 5.583], [8.591, 8.817, 10.273], [5.821, 9.151, 1.771], [5.098, 1.873, 0.604], [8.335, 0.148, 1.973], [3.479, 9.972, 7.104], [4.714, 5.36, 1.107], [2.645, 0.193, 1.265]]}}, "run_times": ["melt and quench on the learned potential PET-MAD-S 1.6, 6 runs (96 to 104 atoms): 3,373 to 3,731 s each on 4 vCPUs (Intel Xeon).", "r²SCAN+rVV10 relaxation in VASP, 6 runs (96 to 104 atoms): 254 to 562 s each on 16 vCPUs (AMD EPYC, Intel Xeon).", "r²SCAN response to a field in VASP, 4 runs (96 to 104 atoms): 673 to 1,293 s each on 16 vCPUs (AMD EPYC, Intel Xeon).", "r²SCAN+rVV10 force constants in VASP, 4 runs (96 to 104 atoms): 468 to 662 s each on 16 vCPUs (AMD EPYC).", "r²SCAN+rVV10 elastic constants in VASP, 6 runs (96 to 104 atoms): 765 to 1,369 s each on 16 vCPUs (AMD EPYC, Intel Xeon).", "HSE06 levels in VASP, 4 runs (96 to 104 atoms): 140 to 217 s each on 16 vCPUs (AMD EPYC, Intel Xeon).", "r²SCAN optical spectrum in VASP, 4 runs (96 to 104 atoms): 490 to 588 s each on 16 vCPUs (AMD EPYC, Intel Xeon)."]}